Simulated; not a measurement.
{"formula": "Sr4LaMn5O15", "space_group": "C2/m", "property": "effective masses", "method": {"name": "r²SCAN+U without spin–orbit coupling or phonons, as the bare bands' conductivity masses, averaged over each edge's carriers at 300 K", "program": "The DFT code and BoltzTraP2 26.3.1", "known_error": "We have no test on magnets, whose masses depend strongly on the functional and the U."}, "notes": ["A carrier's mass is the harmonic mean over directions.", "The distance to the next band is the least at one k-point, among the states within 0.1 eV of the edge.", "The masses are averaged over magnetic domains.", "The moments are held in their order, which a real crystal may have lost at 300 K. Another order, even of nearly the same energy, can halve or double a heavy mass.", "The calculated cell is nearly 10 copies of a smaller one. That folds the bands, so the next band can be the same one, brought from another wavevector.", "These masses can depend strongly on the U, and with the same U two codes differed by a quarter in one of our tests. Real carriers in such a crystal may hop as small polarons, which are left out.", "The remaining notes are on the crystal's structure and ground state.", "In our tests on oxides, the gap in r²SCAN with a U missed measured ones by 0.5 eV on average, and was about as often too wide as too narrow.", "r²SCAN+U can choose the wrong magnetic order, or give one to a crystal that really has none."], "caution": "Some of these results are doubtful; see the notes after them.", "values": {"electron_mass_mₑ": 0.2, "electron_masses_by_direction_mₑ": {"at 13° from a": 1.5, "across that direction": 0.14}, "electron_density_of_states_mass_mₑ": 1.1, "effective_density_of_conduction_states_at_300_K_per_cm3": 3.1e+19, "distance_to_the_next_conduction_band_of_its_spin_eV": 0.18, "hole_mass_mₑ": 0.21, "hole_masses_by_direction_mₑ": {"along b": 0.13, "at 23° from the normal to the ab plane": 0.17, "at 4° from [10−1]": 2.5}, "hole_density_of_states_mass_mₑ": 1.1, "effective_density_of_valence_states_at_300_K_per_cm3": 3e+19, "distance_to_the_next_valence_band_of_its_spin_eV": 0.57}, "structure": {"cell": {"a": 16.126, "b": 5.431, "c": 6.623, "beta": 105.18}, "sites": [["Sr", "4i", 0.2006, 0, 0.7996], ["Sr", "4i", 0.3996, 0, 0.5979], ["La", "2a", 0, 0, 0], ["Mn", "2c", 0, 0, 0.5], ["Mn", "4i", 0.201, 0, 0.3023], ["Mn", "4i", 0.399, 0, 0.0995], ["O", "2b", 0, 0.5, 0], ["O", "4f", 0.25, 0.25, 0.5], ["O", "4i", 0.0983, 0, 0.3947], ["O", "4i", 0.2998, 0, 0.1975], ["O", "8j", 0.0486, 0.2456, 0.7025], ["O", "8j", 0.1461, 0.249, 0.0954]], "relaxed_in": "r²SCAN+U (U = 1.7 eV on Mn)", "starting_structure": "a calculated one from the Alexandria database"}, "ground_state": {"method": "r²SCAN+U", "program": "dft", "energy_above_hull_meV_per_atom": 13, "magnetic_order": "antiferromagnetic"}, "notes_on_the_results": {"notes": ["The gap of these bands, 0.28 eV, is well under HSE06's, 0.79, but HSE06 can overstate the gaps of such compounds, so either may be the nearer.", "The real crystal may be a metal, without these band edges.", "The interpolation failed our checks on a uniform k-mesh of 120 points, so these masses are from one of 270, with any finer points near the band edges.", "A check of the slopes at some points suggests that the interpolation makes the holes about 9% too heavy.", "The remaining notes are on the crystal's structure and ground state.", "In its magnetic order, a distortion strains the crystal by up to 1.2% and shifts atoms by up to 0.03 Å, which is averaged out in the structure that is given."]}, "run_times": {"this_property": ["r²SCAN+U single point with band energies, 21 runs (50 atoms, 72 k-points, spin-polarised): from 42 s (bands at 2 k-points) to 5.7 min (bands at 160 k-points) on 16 vCPUs (AMD EPYC), summing to 74 min.", "BoltzTraP2, band interpolation and Boltzmann transport (50 atoms, 6 bands, 585 irreducible k-points): 8 s on 4 vCPUs (AMD EPYC).", "BoltzTraP2, band interpolation and Boltzmann transport (50 atoms, 6 bands, 1,903 irreducible k-points): 2.5 min on 32 vCPUs (AMD EPYC).", "Together these used 21 vCPU-hours."]}}